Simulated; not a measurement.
{"formula": "Li8NpSe6", "space_group": "R-3", "property": "refractive index and optical absorption", "method": {"name": "r²SCAN by independent particles, moved to HSE06's gap, without excitons, local fields, phonons or spin–orbit coupling", "program": "dft", "known_error": "We have no test on magnets, and in our tests on 54 other crystals with direct gaps over 1.2 eV, it missed the refractive index measured below the gap by 3% on average."}, "notes": ["In a magnet one shift for all transitions is crude, and those within an ion's own shell, which colour many such crystals, are missing. With Np, spin–orbit coupling could lower the edge by anything from almost nothing to about 1.2 eV, and no value from this spectrum is corrected for that. If p, d or f levels of Np form a band edge, spin–orbit coupling mixes them, which can brighten a weak or forbidden transition, though not one that parity forbids. r²SCAN misplaces the f levels of Np, so the transitions from or to them are unreliable.", "Spin–orbit coupling, which is left out, splits a partly filled f shell, and may change the gap and this spectrum markedly.", "The onsets share the error of HSE06's gap. We have no test on such magnets, and in our tests on four magnetic dioxides of actinides HSE06 missed the measured gap by 0.3 eV on average.", "The remaining notes are on the crystal's structure and ground state.", "A partly filled 5f shell has several states in r²SCAN, and a calculation can end in one that is up to 0.1 eV per atom above the lowest, with another gap and another ranking of the magnetic orders.", "The ground state's moments on neptunium are the spins alone, without the orbital moments that spin–orbit coupling brings. The real moments on neptunium, and their order, may be quite different, or they may vanish.", "r²SCAN puts the filled 5f levels of neptunium too high and the empty ones too low, so the real gap may be much wider than r²SCAN's.", "With spin–orbit coupling a gap in r²SCAN is usually too narrow, so it needn't be nearer the real one than the gap without.", "r²SCAN can choose the wrong magnetic order, or give one to a crystal that really has none."], "caution": "Some of these results are doubtful; see the notes after them.", "structure": {"cell": {"a": 7.174, "c": 20.128}, "sites": [["Li", "6c", 0, 0, 0.3365], ["Li", "18f", 0.0078, 0.3497, 0.877], ["Np", "3a", 0, 0, 0], ["Se", "18f", 0.0053, 0.3263, 0.0806]], "relaxed_in": "r²SCAN", "starting_structure": "a calculated one from the Alexandria database"}, "values": {"refractive_index_at_long_wavelengths": 2.22, "electronic_permittivity": 4.93, "refractive_index_at_589_nm": 2.35, "refractive_index_at_589_nm_by_polarisation": {"across c": 2.34, "along c": 2.38}, "birefringence_at_long_wavelengths": 0.029, "birefringence_at_589_nm": 0.044, "abbe_number": null, "onset_of_direct_absorption_at_1_per_μm_eV": 2.68, "onset_above_band_gap_eV": 0.16, "onset_of_direct_absorption_at_10_per_μm_eV": 3.02, "direct_absorption_at_589_nm_per_μm": 0, "efficiency_of_an_ideal_solar_cell_0.5_μm_thick_by_direct_absorption_percent": 8.1}, "ground_state": {"method": "r²SCAN", "program": "dft", "energy_above_hull_meV_per_atom": 3, "magnetic_order": "antiferromagnetic"}, "notes_on_the_results": {"notes": ["Every transition is moved up by 1.06 eV, which makes the least direct gap 2.61 eV, as in HSE06. The band gap in HSE06 is 2.51 eV, and without phonons nothing is absorbed between the two.", "The transition across r²SCAN's least direct gap is forbidden or nearly so: its Kane energy 2|p|²/m is under 0.01 eV. The first transition at that point whose mean Kane energy is 1 eV or more lies 2.35 eV higher.", "The polarisations' onsets lie close together: their spread, from where one reaches 1 per μm to where all do, is 0.02 eV.", "Up to 10 eV, the mean ε₂, smoothed by 0.1 eV, has peaks of 2.3 at 3.2 eV, 4.5 at 5.0 eV, 5.7 at 6.3 eV and 8.2 at 7.9 eV.", "The mean index rises by 0.1543 from 656 to 486 nm, for an Abbe number of 8.8, which doesn't count, since the crystal absorbs at or near those wavelengths.", "Sunlight (AM1.5G) offers 6.0 mA/cm² above the band gap of 2.51 eV, of which a film 500 nm thick on a mirror, with no reflection at its front, absorbs 4.0 by direct transitions. With only the radiative loss of a perfect absorber with that gap, a film's efficiency would be 8.1%.", "The order of its spins splits polarisations that the given structure makes alike, so the spread of the onsets is unsure, and the birefringence may owe something to that order.", "The remaining notes are on the crystal's structure and ground state.", "The spins lie 7.2 Å or more apart and hardly couple, so they would be paramagnetic at all but the lowest temperatures.", "The ground state's band edges weren't searched for again with spin–orbit coupling, so its gap with that may be too wide."]}, "run_times": {"this_property": ["HSE06 single point with band energies, 2 runs (30 atoms, 12 k-points, bands at 8 k-points, spin-polarised): 11 to 16 min each on 32 vCPUs (Intel Xeon).", "PBEsol+U single point, with its SCF unconverged (30 atoms, 6 k-points, spin-polarised): 99 s on 4 vCPUs (Intel Xeon).", "PBEsol+U single point, 2 runs (30 atoms, 6 k-points, spin-polarised): 34 s to 7.5 min each on 4 vCPUs (Intel Xeon).", "PBEsol+U search for the lowest filling of the orbitals (30 atoms, 6 k-points, spin-polarised, light settings): 7.4 min on 4 vCPUs (Intel Xeon).", "r²SCAN single point with independent-particle optics, 2 runs (30 atoms, 100 k-points, spin-polarised): 4.3 min (1 k-point for the optics, 72 empty bands) and 4.0 h (139 empty bands, k·p interpolation between the k-points) on 16 vCPUs (Intel Xeon).", "Together these used 80 vCPU-hours."]}}